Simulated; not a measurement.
{"material": "amorphous Sn₆₇Ge₁₈Zn₉Al₆ oxide", "nominal_atomic_percent": {"Al": 2.08, "Ge": 6.25, "O": 65.28, "Sn": 23.26, "Zn": 3.12}, "how_its_cells_were_made": "The learned potential PET-MAD-S 1.6 cooled 6 melts of about 99 atoms (starting temperature 2900 to 3700 K) at 63 to 82 K/ps, with its pressure corrected to DFT's, to 45% of their starting temperature, and then to 300 K in a few ps. VASP, in r²SCAN+rVV10 without spin, then relaxed each glass's atoms and volume at 0 K. Springs kept the hot anions from pairing. So fast a quench leaves more disorder than a real glass has, and the composition may really crystallise or unmix.", "cells": 6, "density": {"method": "The volume that VASP's r²SCAN+rVV10 gave after the learned potential's quench.", "known_error": "It was 4% from the measured density (root mean square) in 45 oxide glasses and dense films.", "g_per_cm3": 6.09}, "thermal_conductivity": {"method": "Calculated by the harmonic theory of Allen and Feldman, in r²SCAN+rVV10 without spin, by our plane-wave PAW DFT code. That relaxed each cell's atoms again at its volume, to 0.003 eV/Å, and found its force constants by perturbation theory, at 500 eV and Γ. They were interpolated to 4×4×4 wavevectors, with the long-ranged forces of the Born charges. A mode's diffusivity sums its couplings to the others by the heat flux, and we gave that sum's delta function a Gaussian's standard deviation of 1.1 to 1.2 meV, which is four spacings of the lower half of the modes. The modes have Bose–Einstein statistics, and the structure is frozen at every temperature. Anharmonicity, the long free paths of sound waves, any electrons' heat and a film's interfaces are left out.", "known_error": "It usually reads low, and it failed its check on films. For about 55 bulk oxide glasses at room temperature, it gave a median 0.8 of the measured value, and 0.65 to 1.1 for eight in ten. About a quarter of those were measured as diffusivities, which we multiplied by our own heat capacities. For 19 oxide and nitride films the median was 0.8 too, but that range was 0.5 to 1.6, and it predicted the changes between one laboratory's films no better than assuming none. In–Zn and In–Ga–Zn oxides read 0.45 to 0.75, and no oxide of Hf or Zr could be checked. Other temperatures are nearly unchecked, and the cold values can be much lower still, as Si₃N₄'s was at 100 K.", "numerical_tests": "In tests on three to fourteen oxide cells each, other k-points, a higher cutoff or HSE06 moved the value at 300 K by under 2%. Twice the atoms moved Al₂O₃'s by 2%, and SiO₂'s by −1 ± 8%. VASP's force constants, with our own sum, agreed within 3% in two cells.", "at_300_k_w_per_m_k": 0.789, "its_standard_error_over_the_cells": 0.01, "by_cell_at_300_k_w_per_m_k": {"1": 0.804, "2": 0.758, "3": 0.842, "4": 0.769, "5": 0.752, "6": 0.808}, "thermal_diffusivity_at_300_k_mm2_per_s": 0.318, "by_temperature_w_per_m_k": {"100 K": 0.417, "150 K": 0.563, "200 K": 0.665, "250 K": 0.738, "300 K": 0.789, "400 K": 0.852, "500 K": 0.887, "600 K": 0.909}}, "minimum_thermal_conductivity": {"method": "Cahill and Pohl's formula, for comparison, with the speeds of sound from Voigt's averages of VASP's r²SCAN+rVV10 elastic constants. For those a learned potential proposed how the ions follow a strain.", "known_error": "For about 75 oxides and nitrides, the value at 300 K was a median 1.0 times the measured one, and 0.7 to 1.6 for eight in ten. Such cells' Young's moduli average about a fifth under the measured ones, so the speeds are probably a tenth low.", "longitudinal_and_transverse_speeds_km_per_s": [5.26, 2.74], "at_300_k_w_per_m_k": 0.99, "at_high_temperature_w_per_m_k": 1.1}, "thermodynamics": {"method": "Our harmonic sums over the same r²SCAN+rVV10 modes of our DFT code, at constant volume.", "known_error": "They weren't checked against measurements. They leave out anharmonicity, expansion, the glass transition and the configurational entropy.", "heat_capacity_j_per_g_k": {"100 K": 0.165, "150 K": 0.25, "200 K": 0.318, "250 K": 0.369, "300 K": 0.408, "400 K": 0.458, "500 K": 0.487, "600 K": 0.504}, "vibrational_entropy_at_300_k_j_per_k_and_mole_of_atoms": 19.0, "zero_point_energy_mev_per_atom": 71.4}, "vibrations": {"method": "Our sums over the same harmonic r²SCAN+rVV10 modes and Allen–Feldman diffusivities of our DFT code, with the cells pooled. A participation ratio is 1 where all atoms share a mode's energy equally.", "known_error": "They weren't checked against measurements. In four cells of various glasses, VASP's wavenumbers agreed within about 5 cm⁻¹ (root mean square). So small a cell describes the lowest band poorly, and overstates a localised mode's participation ratio.", "columns": ["per cent of the modes", "their mean diffusivity in mm²/s", "per cent of the conductivity at 300 K", "their mean participation ratio at Γ", "per cent of the infrared intensity at Γ, by the Born charges of every cell"], "by_wavenumber_per_cm": {"0 to 100": [7.9, 0.606, 20.1, 0.24, 1.0], "100 to 200": [18.5, 0.41, 30.9, 0.34, 5.2], "200 to 300": [17.4, 0.296, 19.6, 0.4, 13.7], "300 to 400": [12.6, 0.216, 9.2, 0.33, 16.6], "400 to 500": [12.0, 0.226, 7.9, 0.27, 19.8], "500 to 600": [11.2, 0.24, 6.6, 0.26, 18.6], "600 to 700": [8.9, 0.195, 3.5, 0.18, 11.0], "700 to 800": [7.3, 0.138, 1.7, 0.13, 8.9], "800 to 900": [3.5, 0.076, 0.4, 0.06, 4.3], "900 to 1000": [0.6, 0.021, 0.0, 0.02, 0.9], "1000 to 1100": [0.1, 0.011, 0.0, 0.01, 0.1]}}, "dielectric_response": {"method": "Perturbation theory in r²SCAN+rVV10 by our DFT code, on a shifted 2×2×2 mesh, with the ions' part from the harmonic modes at Γ. One soft mode can dominate that part in a cell, so these are medians over every cell.", "known_error": "These weren't themselves checked against measurements. In 356 oxide cells both constants were a median 2% above those of a method in VASP, whose static constant erred by about 25% against measured oxides. That one was 1.6 to 1.8 times too high for five of nine films with much La or Zr, and only 0.4 to 0.6 of the four highest measured constants, those of Nb₂O₅, SrTa₂O₆, LaLuO₃ and a bismuth borate.", "electronic_dielectric_constant": 4.07, "static_dielectric_constant": 13.4, "mean_born_charges_e": {"Al": 2.95, "Ge": 3.69, "O": -2.02, "Sn": 4.11, "Zn": 2.31}}, "run_times": ["r²SCAN+rVV10 relaxation, perturbation theory with a field and Allen–Feldman sums in our DFT code, 6 runs (98 to 101 atoms): 458 to 796 s each on 16 vCPUs (AMD EPYC)."]}